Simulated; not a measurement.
{"formula": "WS2", "space_group": "P6_3/mmc", "property": "point defect", "of": {"defect": "As on W's site"}, "method": {"name": "r²SCAN+rVV10 supercell at one k-point, searched from several starting structures in PBEsol, corrected for its size, and set against HSE06's band edges, with the energies of the states that are stable or nearly so from a larger supercell of 114 atoms", "program": "VASP 6.6.1, with our DFT code for the band edges and the permittivity, and pydefect 0.10.1 for the correction", "known_error": "This sort of defect wasn't checked systematically, but donors' levels deeper than 0.1 eV were 0.4 eV from measured ones on average, and anion vacancies' 0.6 eV; formation energies were 0.5 eV off for Schottky and Frenkel pairs, nearly all in halides, and a like calculation of neutral oxygen vacancies was 0.8 eV off; those tests had no larger supercell."}, "notes": ["Charges from +1 to −3 were calculated, in a supercell of 54 atoms whose images lie 9.5 Å apart. There, at one mean-value k-point, away from Γ, VASP relaxed 21 defect structures with PBEsol, and then, with r²SCAN+rVV10, the best at each charge that the defect held. A relaxation stops, often at its first step in the second functional, once it is predicted to gain under 4 meV more in the first or 8 meV in the second, and that gain is counted. One that runs out of steps may have up to 50 meV left. The size correction (after Kumagai and Oba) uses a static permittivity of 5.4 to 13.3 by axis.", "Only the nearest neighbours are listed, so longer bonds may be left out.", "The remaining notes are on the crystal's structure and ground state.", "The gap in r²SCAN+rVV10 is typically 20 to 30% too narrow, by our tests."], "caution": "Some of these results are doubtful; see the notes after them.", "values": {"host_band_gap_eV": 1.58, "stable_charges": null, "transition_levels": [{"charges": "0/-1", "above_valence_band_eV": null, "below_conduction_band_eV": null}], "formation_energy_with_fermi_level_at_valence_band_top_eV": {"0": 3.28, "-1": 3.65}, "formation_energy_with_fermi_level_in_mid_gap_eV": 2.86, "growth_for_these_energies": {"favours_the_defect": "most", "chemical_potentials_from_elements_at_0_K_eV": {"As": -0.43, "W": -2.75}, "in_equilibrium_with": ["elemental S", "solid As₂S₃ from the Materials Project"]}, "unpaired_electrons": {"0": 1, "-1": 0}}, "structure": {"cell": {"a": 3.17, "c": 12.492}, "sites": [["W", "2c", "1/3", "2/3", 0.25], ["S", "4f", "1/3", "2/3", 0.6249]], "relaxed_in": "r²SCAN+rVV10", "starting_structure": "a measured one from the Crystallography Open Database"}, "ground_state": {"method": "r²SCAN+rVV10", "program": "our DFT code", "energy_above_hull_meV_per_atom": 0, "magnetic_order": "none"}, "notes_on_the_results": {"notes": ["Aligned by the mean electrostatic potential, HSE06's valence-band top lies 0.23 eV below r²SCAN+rVV10's, and its conduction-band bottom 0.20 eV above r²SCAN+rVV10's, whose gap is 1.15 eV with the supercell's settings. These values leave out spin–orbit coupling, which narrows the ground state's gap by 0.05 eV. Unless it is said below, a deep level stays put while those edges move, so its depth changes by that edge's shift.", "With r²SCAN+rVV10, VASP also relaxed the states that are stable or nearly so in a larger supercell, of 114 atoms whose images lie 13.8 Å apart, and corrected them likewise. That changed their energies by −0.03 eV at 0, −0.17 eV at −1, −0.19 eV at −2 and −0.06 eV at −3. The results include those changes, while the structures, the relaxation that follows a capture and the energy of any state that wasn't run there are the first cell's. Counting from the valence-band top, the first cell alone gave (0/−1) at 0.52 eV; (−1/−2) at 1.47 eV. Not all of that is settled. A still larger cell might move (0/−1) and the formation energy by up to as much again, either way.", "Not every state passed its checks in the larger supercell: at a charge of +1, a filled level lies too near an empty one there to be sure that it holds its electrons. So that cell gives no settled energy at a charge of +1. Any figure for that charge is only rough, and takes its change from the nearest states that passed, as −0.03 eV at +1.", "It isn't known whether the defect can turn positive.", "At a charge of 0, with one unpaired electron and 81% of the atoms' spin on four W, it has 6 S at 2.39 to 2.73 Å and 2 W at 2.89 Å, where W had 6 S at 2.41 Å, and lies 0.4 Å off the site. At a charge of −1, it has 6 S at 2.39 to 2.71 Å and 2 W at 2.90 Å, where W had 6 S at 2.41 Å, and lies 0.4 Å off the site. At a charge of −2, with one unpaired electron and 62% of the atoms' spin on two W and two S, it has 6 S at 2.42 to 2.69 Å and 2 W at 2.94 Å, where W had 6 S at 2.41 Å, and lies 0.3 Å off the site.", "The following capture's numbers are only for information, and aren't settled, since its level isn't. At a charge of 0 the defect can capture an electron from the conduction-band bottom, which frees 1.20 eV. The atoms then move, by 0.9 amu^½ Å in mass-weighted distance, and give 0.02 eV to phonons, so the emission peaks at 1.18 eV. They relax too little within the cell for the phonons' energy to be told from noise, but by a classical estimate the band is 0.08 eV wide at half its height at 300 K. As it came, that energy is 37 meV, for a Huang–Rhys factor of 0.6, which is only for information. The two states' parabolas cross 16.2 eV up, which is the classical barrier to capture without light. Any error in HSE06's gap passes into these energies. With so little relaxation the barrier can't be told from noise either. In our tests in GaN, this method's emission peaks were 0.15 to 0.9 eV too low.", "This method gives each carrier all of its band edge's move from r²SCAN to HSE06, or none of it, though a carrier may really take a part. Carriers that several atoms near the defect share, or that spread widely only in the larger supercell, are given none, which may leave the calculated state too low at a charge of +1 and 0. So the energy at a charge of +1 turns on that, and isn't settled. That leaves the list of stable charges and the level (0/−1) unsettled.", "At a charge of −2 the last electron lies on the host, is repelled by the defect, and is bound by less than the conduction-band bottom moves from r²SCAN to HSE06, so that charge isn't counted. Whether a charge more negative than −1 is stable isn't known, since that turns on an energy that this method can't give.", "These numbers aren't settled, and are only for information. The charges that came out stable are 0, −1 and −2. With the Fermi level at the valence-band top, the formation energy came out at 3.35 eV at a charge of +1, 5.09 eV at −2 and 7.02 eV at −3. Counted from the valence-band top, the runs put the level (0/−1) at 0.37 eV and the level (−1/−2) at 1.45 eV."]}, "run_times": {"this_property": ["Our DFT code, r²SCAN single point, 2 runs (6 atoms): 5 s (98 k-points) and 5 s (432 k-points) on 4 vCPUs (AMD EPYC).", "Our DFT code, r²SCAN single point with band energies, 4 runs (6 atoms): from 4 s (98 k-points, bands at 7 k-points) to 5 s (98 k-points, bands at 21 k-points) on 4 vCPUs (AMD EPYC), summing to 18 s.", "Our DFT code, HSE06 single point with band energies (6 atoms, 243 k-points, bands at 4 k-points): 33 s on 16 vCPUs (AMD EPYC).", "Our DFT code, r²SCAN DFPT Γ-point phonons, permittivity and Born charges with their ground state (6 atoms, 243 k-points, further k-points of its own for the field's response): 18 s on 16 vCPUs (AMD EPYC).", "pydefect, finite-size charge corrections, 30 runs: 2 to 4 s each on 4 vCPUs (AMD EPYC), summing to 99 s.", "Its runs, timed or not, include those on the perfect crystal, and any on an element, but not those behind its hull of competing phases."]}}